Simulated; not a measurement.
{"formula": "ZnFe2AsO4", "space_group": "C2/c", "property": "magnetic moments under pressure", "method": {"name": "r²SCAN+U (U = 2.5 eV on Fe), from cells of slightly less and more volume with the shape and atoms relaxed, at 0 K", "program": "dft", "known_error": "In our tests of r²SCAN on three strongly magnetic metals, the net moment's fall with pressure was within 12% of the measured one in two of them, but three times too small in YFe₂, and in 29 crystals whose d ln m/d ln V was 1 or more, another meta-GGA found no magnetic order in half, and typically differed by a factor of two in the rest."}, "notes": ["The remaining notes are on the crystal's structure and ground state.", "r²SCAN+U can choose the wrong magnetic order, or give one to a crystal that really has none."], "caution": "Some of these results are doubtful; see the notes after them.", "values": {"log_moment_slope_with_log_volume": 0.05, "hydrostatic_bulk_modulus_GPa": 106}, "structure": {"cell": {"a": 8.194, "b": 8.766, "c": 6.037, "beta": 122.92}, "sites": [["Zn", "4c", 0.25, 0.25, 0], ["Fe", "4a", 0, 0, 0], ["Fe", "4d", 0.25, 0.25, 0.5], ["As", "4b", 0, 0.5, 0], ["O", "8f", 0.0366, 0.2588, 0.0343], ["O", "8f", 0.2067, 0.0224, 0.3865]], "relaxed_in": "r²SCAN+U (U = 2.5 eV on Fe)", "starting_structure": "a calculated one from the Alexandria database"}, "ground_state": {"method": "r²SCAN+U", "program": "dft", "energy_above_hull_meV_per_atom": 389, "magnetic_order": "antiferromagnetic"}, "notes_on_the_results": {"notes": ["With 2% less and more volume (steps of 0.02 in ln V), and the shape and atoms relaxed, in the same magnetic order, the pressure changes by +2.26 and −1.98 GPa, which is a bulk modulus of 106 GPa. Each 1% of volume changes a by −0.05%, b by 0.60% and c by 0.33%, and the angles too.", "The integral of the spin density's size, which is 0.96 μB per atom, changes by −0.10% when squeezed and by +0.10% when stretched, so d ln m/d ln V is 0.05.", "Its elastic constants didn't settle whether the structure is mechanically stable, and these results are for it with its symmetry kept.", "The remaining notes are on the crystal's structure and ground state.", "The crystal comes out as a metal with its U, which suits insulators: a U favours moments, and an order of charges or orbitals that would open a gap can be missed."]}, "run_times": {"this_property": ["r²SCAN+U relaxation in a fixed cell, 9 runs (16 atoms, 480 k-points, spin-polarised): from 69 s (1 step) to 4.3 min (5 steps) on 16 vCPUs (AMD EPYC), summing to 22 min."]}}